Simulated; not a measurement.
{"formula": "Sc2Au4ZnIn", "space_group": "R-3m", "property": "electric field gradients and quadrupole couplings", "method": {"name": "r²SCAN", "program": "dft", "known_error": "These runs use's own PAW data, which differ from the ground state's."}, "notes": ["The gradients are for atoms at rest. Vzz is the tensor's principal value of largest size. A coupling is the size of eQVzz/h, for the isotope's tabulated quadrupole moment Q (Stone, IAEA, INDC(NDS)-0833, 2021). A site's number counts its element's sites in the structure's order.", "Spin–orbit coupling is left out, which can move the gradients at and beside Au and In. In our tests it moved some heavy elements' by next to nothing, and Bi's in Bi₂Se₃ by over half."], "caution": "Some of these results are doubtful; see the notes after them.", "structure": {"cell": {"a": 4.694, "c": 23}, "sites": [["Sc", "6c", 0, 0, 0.2497], ["Au", "6c", 0, 0, 0.119], ["Au", "6c", 0, 0, 0.3711], ["Zn", "3a", 0, 0, 0], ["In", "3b", 0, 0, 0.5]], "relaxed_in": "r²SCAN", "starting_structure": "a calculated one from the Alexandria database"}, "values": {"sites": {"Sc": {"Vzz_1e21_V_per_m2": 0.39, "asymmetry": 0.0, "isotope": "45Sc", "quadrupole_coupling_size_MHz": 2.08, "highest_NQR_line_MHz": 0.446}, "Au1": {"Vzz_1e21_V_per_m2": -2.52, "asymmetry": 0.0, "Vzz_axis": "along c (along its bonds to Sc and Zn)", "isotope": "197Au", "quadrupole_coupling_size_MHz": 33.3, "highest_NQR_line_MHz": 16.7}, "Au2": {"Vzz_1e21_V_per_m2": 1.91, "asymmetry": 0.0, "Vzz_axis": "along c (along its bonds to In and Sc)", "isotope": "197Au", "quadrupole_coupling_size_MHz": 25.2, "highest_NQR_line_MHz": 12.6}, "Zn": {"Vzz_1e21_V_per_m2": -1.33, "asymmetry": 0.0, "isotope": "67Zn", "quadrupole_coupling_size_MHz": 3.92, "highest_NQR_line_MHz": 1.18}, "In": {"Vzz_1e21_V_per_m2": 0.75, "asymmetry": 0.0, "isotope": "115In", "quadrupole_coupling_size_MHz": 14.0, "highest_NQR_line_MHz": 2.33}}}, "ground_state": {"method": "r²SCAN", "program": "dft", "energy_above_hull_meV_per_atom": 27, "magnetic_order": "none"}, "notes_on_the_results": {"notes": ["By Löwdin's projections in the DFT code, Au1's d orbitals hold 9.64 electrons, and dxy + dx²−y² − (dxz + dyz)/2 − dz² is −0.03, with z along the axis of Vzz; Au2's d orbitals hold 9.68 electrons, and dxy + dx²−y² − (dxz + dyz)/2 − dz² is +0.03, with z along the axis of Vzz. These counts move charge from anions to cations, so they compare only between sites with like neighbours, and to about 0.03 electron. A positive imbalance makes Vzz more positive, but uneven p orbitals, which aren't counted, often outweigh it.", "The gradient at Au1 and Au2 is less sure than the known error says. Those of linear gold(I) were 11 to 38% too small, and those of square-planar gold(III) up to 1.9 mm/s off, most of all where the measured one is near zero.", "At Sc, Zn and In, a coarser mesh of k-points may change the gradient by up to a quarter, or by 0.04 × 10²¹ V/m² where it is small."]}, "run_times": {"this_property": ["r²SCAN single point with electric field gradients (8 atoms, 2,916 k-points): 65 s on 4 vCPUs (Intel Xeon).", "r²SCAN single point with electric field gradients on a coarser k-mesh as a check (8 atoms, 1,372 k-points): 25 s on 4 vCPUs (Intel Xeon).", "r²SCAN single point (8 atoms, 784 k-points): 25 s on 4 vCPUs (AMD EPYC).", "Together these used 7.7 vCPU-minutes."]}}